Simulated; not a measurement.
{"formula": "EuAl2As2O7", "space_group": "R32", "property": "magnetic ordering temperature, exchange couplings and magnons", "method": {"name": "r²SCAN+U (U = 5.4 eV on Eu) linear response, with a classical Monte Carlo", "program": "The DFT code and UppASD 6.0.2", "known_error": "It gave 0.5 to 2.9 times the measured one, and came within a quarter for none."}, "notes": ["These values belong to the calculated collinear order, which may well not be the real one, and another order would have others.", "The spins are turned slightly, with all the electrons free to relax, and the energy is mapped on E = −Σ J e·e over pairs of unit vectors, so a positive J favours parallel spins.", "The Curie–Weiss temperature is much rougher than an ordering temperature, and can have the wrong sign where couplings compete.", "A coupling's neighbours are the number of such pairs that an atom of its first site has, on average.", "With the same couplings, quantum spins S would have mean-field and Curie–Weiss temperatures (S + 1)/S times as large as these classical ones.", "The model leaves out the spins' dipolar energy, which matters where they order at a few kelvin.", "With a U the couplings and magnons may still be too strong. Classical spins order too low, which can hide that in the temperature.", "The remaining notes are on the crystal's structure and ground state.", "r²SCAN can make the volume of a compound of divalent Eu 5% too small.", "r²SCAN puts europium's filled 4f states too high, so the real gap may be much wider than r²SCAN's.", "r²SCAN can choose the wrong magnetic order, or give one to a crystal that really has none."], "caution": "The crystal's structure or ground state is in some doubt; see the notes after the results.", "structure": {"cell": {"a": 5.196, "c": 23.513}, "sites": [["Eu", "3a", 0, 0, 0], ["Al", "6c", 0, 0, 0.428], ["As", "6c", 0, 0, 0.2285], ["O", "3b", 0, 0, 0.5], ["O", "18f", 0.0124, 0.4038, 0.9337]], "relaxed_in": "r²SCAN", "starting_structure": "a calculated one from the Open Quantum Materials Database"}, "values": {"curie_temperature_K": 0.58, "mean_field_temperature_K": 0.96, "curie_weiss_temperature_K": 0.96, "model_keeps_the_order": true, "magnon_bandwidth_meV": 0.1, "spin_wave_stiffness_meV_Å2": 0.21, "exchange_stiffness_pJ_per_m": 0.0, "mean_spins_with_what_they_induce_μB": {"Eu": 7.0}, "chief_couplings": [{"pair": "Eu–Eu", "distance_Å": 5.2, "neighbours": 6, "J_meV": 0.04}]}, "ground_state": {"method": "r²SCAN", "program": "dft", "energy_above_hull_meV_per_atom": 40, "magnetic_order": "ferromagnetic", "kind_of_order_is_decided_in_this_method": false}, "notes_on_the_results": {"notes": ["Europium's couplings are weak, so they can be sensitive to the PAW data, to the U, and to the orbitals on which that acts, which here are orthogonalised pseudo-atomic ones.", "In this calculation it is an insulator.", "All of one atom's couplings add up to: Eu +0.25 meV. The model fades them out between 7 and 14 Å, and each sum is of the faded ones, though the chief couplings are given whole.", "In the model this order is stable against every small turn, so no spiral, canting or other order lies lower.", "The magnons are from linear spin-wave theory without anisotropy. Their stiffness is the geometric mean of three principal values that run from 0.04 to 0.48 meV Å².", "The response is on a k-mesh of 108 points, with a smearing of 0.05 eV.", "The remaining notes are on the crystal's structure and ground state.", "The magnetic order is undecided, since the lowest states are too close to rank with confidence."]}, "run_times": {"this_property": ["r²SCAN+U single point (12 atoms, 108 k-points, spin-polarised, light settings): 28 s on 4 vCPUs (Intel Xeon).", "r²SCAN+U single point with exchange couplings (12 atoms, 108 k-points, spin-polarised): 5.5 min on 4 vCPUs (Intel Xeon).", "UppASD, classical Heisenberg Monte Carlo temperature scan with the model's ground state and spin waves (1 spin and 33 couplings per cell, supercells of some thousands of spins): 90 s on 2 vCPUs (AMD EPYC).", "Together these used 27 vCPU-minutes."]}}